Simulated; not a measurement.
{"formula": "Ag4HgGe2S7", "space_group": "Cc", "property": "point defect", "of": {"defect": "Ge on Hg's site"}, "method": {"name": "r²SCAN supercell at one k-point, searched from several starting structures in PBEsol, corrected for its size, and set against HSE06's band edges", "program": "VASP 6.6.1, with our DFT code for the band edges and the permittivity, and pydefect 0.10.1 for the correction", "known_error": "This sort of defect wasn't checked systematically, but donors' levels deeper than 0.1 eV were 0.4 eV from measured ones on average, and anion vacancies' 0.6 eV; formation energies were 0.5 eV off for Schottky and Frenkel pairs, nearly all in halides, and a like calculation of neutral oxygen vacancies was 0.8 eV off."}, "notes": ["Charges from +2 to 0 were calculated, in a supercell of 84 atoms whose images lie 10.6 Å apart. There, at one mean-value k-point, away from Γ, VASP relaxed nine defect structures with PBEsol, and then, with r²SCAN, the best at each charge that the defect held. A relaxation stops, often at its first step in the second functional, once it is predicted to gain under 4 meV more in the first or 8 meV in the second, and that gain is counted. One that runs out of steps may have up to 50 meV left. The size correction (after Kumagai and Oba) uses a static permittivity of 11.6 to 14.5 by axis.", "The remaining notes are on the crystal's structure and ground state.", "r²SCAN puts Cu's and Ag's filled d levels too high, so such a compound's gap is typically 0.6 to 1.1 eV too narrow, and can close."], "caution": "Some of these results are doubtful; see the notes after them.", "structure": {"cell": {"a": 17.621, "b": 6.818, "c": 10.585, "beta": 92.79}, "sites": [["Ag", "4a", 0, 0.1067, 0], ["Ag", "4a", 0.0644, 0.2815, 0.3645], ["Ag", "4a", 0.2144, 0.3136, 0.0716], ["Ag", "4a", 0.2775, 0.1711, 0.4555], ["Hg", "4a", 0.4293, 0.1648, 0.186], ["Ge", "4a", 0.1385, 0.179, 0.7119], ["Ge", "4a", 0.3487, 0.3291, 0.7844], ["S", "4a", 0.0495, 0.3299, 0.8215], ["S", "4a", 0.1074, 0.1254, 0.1683], ["S", "4a", 0.1638, 0.3384, 0.5404], ["S", "4a", 0.2439, 0.1703, 0.8556], ["S", "4a", 0.3147, 0.3594, 0.2522], ["S", "4a", 0.3902, 0.1855, 0.6122], ["S", "4a", 0.4342, 0.2882, 0.9418]], "relaxed_in": "r²SCAN", "starting_structure": "a calculated one from the Materials Project"}, "values": {"host_band_gap_eV": 1.62, "stable_charges": [2, 0], "further_charges_may_be_stable": true, "transition_levels": [{"charges": "+2/0", "above_valence_band_eV": 0.68, "below_conduction_band_eV": 0.95}], "formation_energy_with_fermi_level_at_valence_band_top_eV": {"+2": -0.83, "+1": -0.09, "0": 0.52}, "formation_energy_with_fermi_level_in_mid_gap_eV": 0.52, "growth_for_these_energies": {"favours_the_defect": "most", "chemical_potentials_from_elements_at_0_K_eV": {"Ge": -0.03, "Hg": 0.0}, "in_equilibrium_with": ["elemental Hg", "solid Ag₂GeS₃ from our own calculations", "solid GeS₂ from the Materials Project"]}, "opposite_growth": {"chemical_potentials_from_elements_at_0_K_eV": {"Ge": -1.28, "Hg": -0.59}, "in_equilibrium_with": ["elemental S", "solid Ag₂HgGeS₄ from the Materials Project", "solid Ag₈GeS₆ from the Materials Project"], "adds_to_formation_energy_eV": 0.66}, "capture_of_a_carrier": {"charge_before": 2, "captures": "electron", "zero_phonon_line_eV": 0.87, "relaxation_energy_eV": 0.6, "mean_phonon_energy_meV": 24, "huang_rhys_factor": 24.6, "classical_barrier_to_nonradiative_capture_eV": 0.03, "emission_peak_if_radiative_eV": null, "emission_width_at_300_K_eV": null}}, "ground_state": {"method": "r²SCAN", "program": "our DFT code", "energy_above_hull_meV_per_atom": 3, "magnetic_order": "none"}, "notes_on_the_results": {"notes": ["Aligned by the mean electrostatic potential, HSE06's valence-band top lies 0.49 eV below r²SCAN's, and its conduction-band bottom 0.21 eV above r²SCAN's, whose gap is 0.92 eV with the supercell's settings. These values leave out spin–orbit coupling, which hardly changes the ground state's gap. Unless it is said below, a deep level stays put while those edges move, so its depth changes by that edge's shift.", "The level (+2/0) takes more than one electron at once, but there the charge +1 lies 0.07 eV higher, so near that a negative U isn't shown.", "At a charge of +2, it has 4 S at 2.29 Å, where Hg had 4 S at 2.50 to 2.72 Å, and lies 0.3 Å off the site. At a charge of 0, it has 4 S at 2.52 to 2.63 Å, where Hg had 4 S at 2.50 to 2.72 Å, and lies 0.5 Å off the site.", "These energies put the crystal 3 meV per atom above its competing phases of other formulas, which is within the functional's error, so it is taken as level with them, which narrows the chemical potentials' range or fixes them.", "At a charge of +2 the defect can capture an electron from the conduction-band bottom, which frees 0.87 eV. The atoms then move, by 6.0 amu^½ Å in mass-weighted distance, and give 0.60 eV to phonons, so the emission peaks at 0.27 eV. Of that relaxation, 0.09 eV is the correction for the cell's size, mostly for the ions' polarisation beyond it. The motion and its forces are only those within the cell. By the forces that set off that motion, the phonons' mean energy is 24 meV, and so the Huang–Rhys factor is 25. That makes the band 0.29 eV wide at half its height in the cold, and 0.43 eV at 300 K. The two states' parabolas cross 0.03 eV up, which is the classical barrier to capture without light. Any error in HSE06's gap passes into these energies. This capture is at the level (+2/+1), 0.75 eV above the valence-band top and 0.87 eV below the conduction-band bottom. That isn't among the levels above, since the state at a charge of +1 misses being stable by 0.07 eV where it comes nearest. In that state, with one unpaired electron and 63% of the atoms' spin on three S and one Ge, it has 4 S at 2.41 to 2.54 Å, where Hg had 4 S at 2.50 to 2.72 Å, and lies 0.3 Å off the site. Stiff modes rule the phonons' mean energy, so the Huang–Rhys factor is a lower bound. By these energies so much of what the capture frees goes to phonons that it would hardly give light, so its peak and width are only for information. In our tests in GaN, this method's emission peaks were 0.15 to 0.9 eV too low.", "No run was made at a negative charge, since the search stops where PBEsol shows no level of the defect's own for more electrons, so such a state isn't ruled out.", "With the Fermi level less than 0.42 eV above the valence-band top its energy is below zero, so it would form until it had pushed the Fermi level back.", "Places off the site weren't searched at a charge of +2, and so small an ion may lie lower at one. Only the nearest neighbours are listed, so longer bonds may be left out."]}, "run_times": {"this_property": ["Our DFT code, HSE06 single point with band energies (28 atoms, 30 k-points, bands at 3 k-points): 9.1 min on 32 vCPUs (AMD EPYC).", "Our DFT code, r²SCAN single point with band energies (28 atoms, 30 k-points, bands at 4 k-points): 18 s on 16 vCPUs (AMD EPYC).", "Our DFT code, r²SCAN DFPT Γ-point phonons, permittivity and Born charges with their ground state (28 atoms, 45 k-points, 144-point k-mesh for the density and further k-points of its own for the field's response): 14 min on 16 vCPUs (AMD EPYC).", "Our DFT code, r²SCAN DFPT Γ-point phonons with their ground state (28 atoms, 162 k-points): 23 min on 16 vCPUs (AMD EPYC).", "pydefect, finite-size charge corrections, 8 runs: 2 to 3 s each on 4 vCPUs (AMD EPYC), summing to 22 s.", "Its runs, timed or not, include those on the perfect crystal, and any on an element, but not those behind its hull of competing phases."]}}